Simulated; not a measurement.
{"reaction": "[Ru(H₂O)₆]³⁺ + C₅H₈NO₂⁻ ⇌ [Ru(C₅H₈NO₂)(H₂O)₄]²⁺ + 2 H₂O", "what": "Binding of C₅H₈NO₂⁻, to give Ru(III) with 1 × L-prolinate, at a net charge of +2", "ligand": {"name": "L-prolinate", "as_a_neutral_molecule": "C₅H₉NO₂", "SMILES_without_its_movable_protons,_and_with_its_donors_numbered": "[O-:2]C(=[O:3])[C@@H]1CCC[NH:1]1"}, "about": "An equilibrium in water at 25 °C and infinite dilution, of the sort that decides what wet etches, cleans and polishes dissolve and keep in solution. A complex here has one central atom, and is given in its lowest form found, with whatever number of bound waters that has. Ions and ligands are crossed to fill series, so many of these species would really precipitate, polymerise or react further, or form too slowly to be seen, and none of that is considered.", "series": ["Binding of C₅H₈NO₂⁻, to give M(III) with 1 × L-prolinate, at a net charge of +2", "Binding of L, with a charge of −1, to give Ru(III) with 1 × L, at a net charge of +2", "Binding of C₅H₈NO₂⁻, to give Ru(III) with n × L-prolinate, at a net charge of +3 − n"], "method": {"solvent": "There are two models of the water, both inside a continuum. The fuller one gives each solute 12 explicit outer waters, beyond any that are bound to its centre. The other has no outer waters. The continuum has no hydrogen bonds, and hydrates small or highly charged ions too weakly, so without outer waters a reaction that neutralises charge is often too favourable by many powers of ten.", "structures": "The learned potential OrbMol-v2, with a cheap continuum and corrections from DFT, searched the number of bound waters, the donors, the protons' places, the shape and the conformation. The lowest forms were then relaxed in B3LYP-D4 by PySCF, in C-PCM water with SMD's radii, with def2-SVP on H to F, def2-TZVP on heavier atoms (less the main groups' f functions), and diffuse functions on N, chalcogens and halogens. They were ranked by their free energy in ωB97M-V, the main method, less 8 kJ/mol for each bound water, which is our estimate of its gain from outer waters. The lowest was given outer waters, as were any close second and any likely form with one or two more bound waters, which may last only among outer ones. The lowest of those was then taken, by that method and the potential's vibrations, or by DFT's own where those were in doubt. It's used in every method. The model with no outer waters uses the form from which that cluster was begun, which needn't be its own lowest. Except under its clusters, a species is described below as it is with no outer waters.", "outer_waters": "The learned potential searched about 250 arrangements of the outer waters on that form, and B3LYP-D4 relaxed the whole of the likeliest cluster in which the solute keeps its protons and ligands. Its vibrations are from one-sided differences of DFT's forces, less the potential's estimate of their anharmonic error. A solute X has the chemical potential of X(H₂O)₁₂, less that of (H₂O)₁₂ at a twelfth of the liquid's concentration. One minimum so stands for the liquid's many arrangements. Bound waters may come off as it relaxes, which leaves more than 12 outer ones, and those further ones are subtracted at water's own chemical potential. The solute's conformation isn't searched again among the waters, so it may keep an inner hydrogen bond that they would really open. A free ligand, or an ion with only water's ligands, usually has the mean of two or three independent searches. Any CCSD(T) value with outer waters is ωB97M-V's, plus what CCSD(T) changes in the reaction without them, in which each proton is for this counted as H₃O⁺ less H₂O. There is none if a species has another form among the waters.", "free_energies": "All methods share the terms for nuclear motion: a rigid rotor with B3LYP-D4's unscaled harmonic vibrations, from differences of its forces, with Grimme's free-rotor entropy for modes under about 100 cm⁻¹. Small imaginary wavenumbers, which waters' nearly free turns often give, count as real. The terms include the spin's multiplicity and the symmetry number, which for a complex and its clusters is that of its donors on the nearest ideal polyhedron, halved if it's chiral and its ligand isn't. A linear complex has the whole molecule's, if that is larger. Other forms, conformers and orbital degeneracy aren't counted. Solutes are at 1 mol/L, and water is the pure liquid.", "energies": "Final energies are single points by PySCF, in the def2-TZVPD basis with density fitting, in SMD's continuum of water at 25 °C, with SMD18's radii for Br and I and at least 2 Å for each metal. Elements past Kr have def2's scalar-relativistic core potentials, and there is no other relativity, no spin–orbit coupling and no counterpoise correction. The second continuum is C-PCM, with 1.2 times the van der Waals radii (1.32 Å for H, and at least 2.4 Å for metals) and no surface tensions. The values in a vacuum are on the same structures. There most ions with two or more negative charges don't bind their last electrons, which only the basis holds in. Open shells are unrestricted. Several fillings of the centre's open shell were tried where its levels lie close.", "water": "With outer waters, a water molecule's chemical potential is the step from (H₂O)₁₂ to (H₂O)₁₃, by the means of about 16 searches of each. Without them, it's that of one molecule in the continuum, at 55.34 mol/L.", "properties": "Charges, spins and Wiberg's bond orders are of ωB97M-V's orbitals in SMD, in intrinsic atomic orbitals that are built on the free atoms' Hartree–Fock orbitals. The frontier levels are that calculation's too, where the lowest empty one is often a diffuse state, and the dipole is about the centre of mass.", "tests": "Of 464 species that were searched again with twice the starts, 13 came out over 14 kJ/mol lower with outer waters, which is 2.5 powers of ten in a constant, and 13 as much higher. The largest fall was 25 kJ/mol. Of 925 searches of outer waters on ions that had several, 1 ended over 25 kJ/mol above their middle one, or the lower of two. Such a stray is left out, but wouldn't be noticed in a complex with a ligand, which nearly always has only one. In 189 reactions with no outer waters, ωB97M-V/def2-QZVPPD was 2.9 kJ/mol from the main method on average (4.2% of their free energies' mean size). In 189 reactions with no outer waters, ωB97M-V by Psi4 was 0.9 kJ/mol from the main method on average (1.3% of their free energies' mean size).", "runs": "The runs below include those on rival forms, whose warnings needn't apply to the forms that are used."}, "results": [{"model": "with 12 outer waters", "equation": "[Ru(H₂O)₆]³⁺ + C₅H₈NO₂⁻ ⇌ [Ru(C₅H₈NO₂)(H₂O)₄]²⁺ + 2 H₂O", "known_error": "Against 553 binding constants that were measured, or follow from measured constants, ωB97M-V's values with 12 outer waters were 2.5 powers of ten off on average (50% of their mean size), with a mean error of +1.8. The other methods' average misses were: PBE0-D3(BJ) 3.3, r²SCAN-D4 2.9, CCSD(T) 2.5 (on 131). Between like-charged cases that differ only in the ion or the ligand, the 2741 changes were off by 67% of their measured mean size, and 92% of the 1754 of a power of ten or more had the right sign. Within one oxidation state, the 2708 changes were off by 67% of their measured mean size, and 92% of the 1736 of a power of ten or more had the right sign. The check of ωB97M-V, whose marks were 2 powers of ten, 50% and 85%, was missed. For the 172 with a ligand that we class, like this one, as binding by two donors, the mean error was +2.3, with a standard deviation of 1.8. For the 51 with this case's charges, the mean error was +0.3, with a standard deviation of 2.1. Too few have this ion or this ligand to give an error for those.", "scatter": "Independent searches of one solute's outer waters scatter by about 6 kJ/mol, which here is a standard deviation of about 1.3 in the value.", "log₁₀ K of binding": {"ωB97M-V": 15.7, "PBE0-D3(BJ)": 16.4, "r²SCAN-D4": 15.7}, "agreement": "The 3 methods agree in sign, and span 0.7, or 4% of ωB97M-V's value. They share the structures and the model of the water, whose errors aren't in that spread."}, {"model": "with no outer waters", "equation": "[Ru(H₂O)₆]³⁺ + C₅H₈NO₂⁻ ⇌ [Ru(C₅H₈NO₂)(H₂O)₄]²⁺ + 2 H₂O", "known_error": "Against 553 binding constants that were measured, or follow from measured constants, ωB97M-V's values with no outer waters were 9.3 powers of ten off on average (185% of their mean size), with a mean error of +9.3. The other methods' average misses were: PBE0-D3(BJ) 10.0, r²SCAN-D4 10.1, LC-ωPBE-D3(BJ) 10.4, CCSD(T) 9.1 (on 188). Between like-charged cases that differ only in the ion or the ligand, the 2741 changes were off by 121% of their measured mean size, and 93% of the 1754 of a power of ten or more had the right sign. Within one oxidation state, the 2708 changes were off by 120% of their measured mean size, and 93% of the 1736 of a power of ten or more had the right sign. The check of ωB97M-V, whose marks were 2 powers of ten, 50% and 85%, was missed. For the 172 with a ligand that we class, like this one, as binding by two donors, the mean error was +9.8, with a standard deviation of 4.6. For the 51 with this case's charges, the mean error was +10.5, with a standard deviation of 5.4. Too few have this ion or this ligand to give an error for those.", "log₁₀ K of binding": {"ωB97M-V": 29.2, "PBE0-D3(BJ)": 31.0, "r²SCAN-D4": 31.1, "LC-ωPBE-D3(BJ)": 30.7}, "agreement": "The 4 methods agree in sign, and span 1.9, or 7% of ωB97M-V's value. They share the structures and the model of the water, whose errors aren't in that spread.", "in_another_continuum": {"ωB97M-V in C-PCM": 39.5}}], "free_energy's_parts_kJ_per_mol": {"ωB97M-V energy in a vacuum": -1383.2, "ωB97M-V SMD solvation": 1233.4, "B3LYP-D4 nuclear motion, with spin and symmetry": -16.8, "total with no outer waters": -166.6, "ωB97M-V change to the model with outer waters": 77.2, "total with 12 outer waters": -89.4}, "species": [{"species": "[Ru(H₂O)₆]³⁺", "spin": "doublet", "spins_tried": ["doublet"], "ωB97M-V_⟨S²⟩": 0.752, "coordination_number": 6, "shape": "octahedral", "bonds_to_the_centre": [{"donor": "H₂O", "B3LYP-D4_lengths_Å": [2.025, 2.026, 2.033, 2.034, 2.084, 2.084], "ωB97M-V_bond_orders": [0.41, 0.41, 0.41, 0.41, 0.35, 0.35]}], "ωB97M-V_charges_e": {"Ru": 1.47, "H₂O, on average": 0.26}, "ωB97M-V_spin_on_the_centre": 0.92, "most_positive_proton": {"on": "O", "ωB97M-V_charge_e": 0.459, "B3LYP-D4_bond_length_Å": 0.975}, "ωB97M-V_levels_eV": {"highest filled": -10.667, "lowest empty": -1.834}, "ωB97M-V_dipole_D": 0.03, "ωB97M-V_SMD_solvation_energy_kJ_per_mol": -1990.6, "B3LYP-D4_zero_point_energy_kJ_per_mol": 409.2, "symmetry_number": 24, "searched": {"relaxations by the learned potential": 396, "constitutions ranked by DFT": 6, "forms that DFT began to relax": 10}, "its_clusters_with_outer_waters": [{"hydrogen_bonds_given_to_the_outer_waters": 12, "hydrogen_bonds_taken_from_them": 2, "ωB97M-V_charge_on_them_e": 0.99, "B3LYP-D4_bonds_to_the_centre_Å": {"H₂O": [2.018, 2.02, 2.039, 2.05, 2.105, 2.11]}, "ωB97M-V_chemical_potential_less_that_with_no_outer_waters_kJ_per_mol": -108.7}, {"hydrogen_bonds_given_to_the_outer_waters": 12, "hydrogen_bonds_taken_from_them": 2, "ωB97M-V_charge_on_them_e": 0.98, "B3LYP-D4_bonds_to_the_centre_Å": {"H₂O": [2.026, 2.027, 2.041, 2.057, 2.096, 2.103]}, "ωB97M-V_chemical_potential_less_that_with_no_outer_waters_kJ_per_mol": -104.3}, {"hydrogen_bonds_given_to_the_outer_waters": 12, "hydrogen_bonds_taken_from_them": 2, "ωB97M-V_charge_on_them_e": 1.02, "B3LYP-D4_bonds_to_the_centre_Å": {"H₂O": [2.021, 2.027, 2.031, 2.058, 2.094, 2.121]}, "ωB97M-V_chemical_potential_less_that_with_no_outer_waters_kJ_per_mol": -104.6}]}, {"species": "C₅H₈NO₂⁻", "spin": "singlet", "most_positive_proton": {"on": "N", "ωB97M-V_charge_e": 0.29, "B3LYP-D4_bond_length_Å": 1.019}, "ωB97M-V_most_negative_donor's_charge_e": -0.79, "ωB97M-V_levels_eV": {"highest filled": -8.525, "lowest empty": 1.207}, "ωB97M-V_dipole_D": 11.22, "ωB97M-V_SMD_solvation_energy_kJ_per_mol": -295.2, "B3LYP-D4_zero_point_energy_kJ_per_mol": 343.4, "symmetry_number": 1, "searched": {"relaxations by the learned potential": 176, "constitutions ranked by DFT": 1, "forms that DFT began to relax": 3}, "its_clusters_with_outer_waters": [{"hydrogen_bonds_given_to_the_outer_waters": 0, "hydrogen_bonds_taken_from_them": 6, "ωB97M-V_charge_on_them_e": -0.45, "ωB97M-V_chemical_potential_less_that_with_no_outer_waters_kJ_per_mol": -16.0}, {"hydrogen_bonds_given_to_the_outer_waters": 0, "hydrogen_bonds_taken_from_them": 6, "ωB97M-V_charge_on_them_e": -0.45, "ωB97M-V_chemical_potential_less_that_with_no_outer_waters_kJ_per_mol": -12.0}, {"hydrogen_bonds_given_to_the_outer_waters": 0, "hydrogen_bonds_taken_from_them": 7, "ωB97M-V_charge_on_them_e": -0.48, "ωB97M-V_chemical_potential_less_that_with_no_outer_waters_kJ_per_mol": -19.4}]}, {"species": "[Ru(C₅H₈NO₂)(H₂O)₄]²⁺", "spin": "doublet", "spins_tried": ["doublet"], "ωB97M-V_⟨S²⟩": 0.753, "coordination_number": 6, "shape": "octahedral", "opposite_each_other": ["H₂O and H₂O", "H₂O and amine N of C₅H₈NO₂", "H₂O and carboxyl O of C₅H₈NO₂"], "bonds_to_the_centre": [{"donor": "carboxyl O of C₅H₈NO₂", "B3LYP-D4_lengths_Å": [1.957], "ωB97M-V_bond_orders": [0.57]}, {"donor": "amine N of C₅H₈NO₂", "B3LYP-D4_lengths_Å": [2.078], "ωB97M-V_bond_orders": [0.49]}, {"donor": "H₂O", "B3LYP-D4_lengths_Å": [2.05, 2.054, 2.083, 2.15], "ωB97M-V_bond_orders": [0.38, 0.38, 0.33, 0.26]}], "ωB97M-V_charges_e": {"Ru": 1.34, "C₅H₈NO₂": -0.23, "H₂O, on average": 0.22}, "ωB97M-V_spin_on_the_centre": 0.91, "most_positive_proton": {"on": "O", "ωB97M-V_charge_e": 0.454, "B3LYP-D4_bond_length_Å": 0.974}, "ωB97M-V_levels_eV": {"highest filled": -9.936, "lowest empty": -1.322}, "ωB97M-V_dipole_D": 21.41, "ωB97M-V_SMD_solvation_energy_kJ_per_mol": -990.8, "B3LYP-D4_zero_point_energy_kJ_per_mol": 627.5, "symmetry_number": 1, "searched": {"relaxations by the learned potential": 220, "constitutions ranked by DFT": 19, "forms that DFT began to relax": 9}, "other_forms": [{"form": "[Ru(C₅H₉NO₂)(OH)(H₂O)₄]²⁺", "spin": "doublet", "shape": "octahedral", "donors": {"carboxyl O of C₅H₉NO₂": 1, "H₂O": 4, "OH": 1}, "the_ligands'_movable_protons_are_on": {"amine N": 1}, "free_energy_above_it_with_no_outer_waters_kJ_per_mol": {"ωB97M-V": 17.3, "PBE0-D3(BJ)": 16.4, "r²SCAN-D4": 7.7, "LC-ωPBE-D3(BJ)": 22.6}}], "B3LYP-D4_harmonic_wavenumbers_cm⁻¹": "21i 58 86 108 127 137 148 164 171 181 191 204 224 232 265 297 309 336 381 391 402 422 433 484 490 503 519 540 567 576 654 724 730 761 786 815 820 861 878 914 934 948 979 1050 1060 1104 1150 1190 1215 1259 1276 1288 1316 1331 1353 1375 1416 1446 1456 1481 1594 1607 1618 1636 1704 3067 3074 3076 3106 3129 3141 3143 3503 3697 3702 3714 3724 3771 3781 3790 3796", "B3LYP-D4_atoms_Å": "Ru 0.000 0.000 0.000; O 0.236 1.733 -0.879; C 0.247 1.750 -2.194; O 0.352 2.796 -2.821; C 0.163 0.406 -2.912; C -0.984 0.322 -3.940; C -2.092 -0.424 -3.190; C -1.309 -1.463 -2.398; N -0.072 -0.734 -1.943; H 1.143 0.264 -3.389; H -0.649 -0.266 -4.806; H -1.281 1.317 -4.295; H -2.631 0.256 -2.512; H -2.824 -0.891 -3.863; H -0.991 -2.292 -3.047; H -1.837 -1.884 -1.533; H 0.713 -1.383 -2.026; O 0.120 0.874 1.960; O -0.265 -1.842 0.936; O -2.011 0.389 0.154; O 2.025 -0.320 -0.027; H 0.609 0.343 2.613; H 0.541 1.751 1.968; H -0.692 -2.555 0.430; H -0.664 -1.842 1.824; H -2.669 -0.237 -0.196; H -2.298 0.627 1.054; H 2.478 -0.194 0.826; H 2.387 -1.133 -0.423", "forms_compared_with_outer_waters": {"about": "Each is from its own search, and as DFT left it. Their free energies are by ωB97M-V and the learned potential's vibrations, and are unsure by about 10 kJ/mol. ", "forms": [{"form": "[Ru(C₅H₈NO₂)(H₂O)₄]²⁺", "spin": "doublet", "shape": "octahedral", "donors": {"carboxyl O of C₅H₈NO₂": 1, "amine N of C₅H₈NO₂": 1, "H₂O": 4}, "free_energy_kJ_per_mol": 0}, {"form": "[Ru(C₅H₉NO₂)(OH)(H₂O)₄]²⁺", "spin": "doublet", "shape": "octahedral", "donors": {"carboxyl O of C₅H₉NO₂": 1, "H₂O": 4, "OH": 1}, "the_ligands'_movable_protons_are_on": {"amine N": 1}, "free_energy_kJ_per_mol": 28}]}, "its_clusters_with_outer_waters": [{"hydrogen_bonds_given_to_the_outer_waters": 8, "hydrogen_bonds_taken_from_them": 3, "ωB97M-V_charge_on_them_e": 0.59, "B3LYP-D4_bonds_to_the_centre_Å": {"carboxyl O of C₅H₈NO₂": [1.989], "amine N of C₅H₈NO₂": [2.071], "H₂O": [2.034, 2.06, 2.065, 2.16]}, "ωB97M-V_chemical_potential_less_that_with_no_outer_waters_kJ_per_mol": -62.6}], "the_first_cluster's_B3LYP-D4_atoms_Å": "Ru 0.000 0.000 0.000; O 0.669 1.767 -0.622; C 0.881 1.892 -1.904; O 1.068 2.996 -2.415; C 0.925 0.606 -2.727; C 0.151 0.680 -4.051; C -1.220 0.099 -3.690; C -0.860 -1.054 -2.759; N 0.321 -0.556 -1.969; H 1.996 0.405 -2.887; H 0.650 0.047 -4.799; H 0.112 1.706 -4.440; H -1.829 0.847 -3.159; H -1.785 -0.245 -4.567; H -0.537 -1.935 -3.333; H -1.664 -1.354 -2.079; H 1.019 -1.301 -1.924; O -0.315 0.716 2.013; O -0.798 -1.795 0.528; O -1.885 0.734 -0.390; O 1.938 -0.643 0.309; H 0.463 0.706 2.634; H -0.675 1.631 1.964; H -0.381 -2.637 0.173; H -1.035 -1.899 1.489; H -2.658 0.087 -0.307; H -2.062 1.524 0.179; H 2.498 -0.013 0.854; H 2.057 -1.552 0.711; O -1.680 2.934 1.167; H -2.378 3.412 1.638; H -1.267 3.588 0.545; O 1.180 -2.292 3.835; H 1.452 -2.714 4.664; H 1.465 -1.345 3.902; O 0.477 -3.895 -0.368; H 1.209 -3.786 0.285; H 0.078 -4.757 -0.173; O -0.493 4.668 -0.613; H 0.075 4.177 -1.244; H -1.126 5.150 -1.166; O 2.283 -3.011 1.465; H 3.209 -3.276 1.570; H 1.931 -2.852 2.379; O 3.381 1.047 1.730; H 3.045 1.954 1.515; H 4.363 1.054 1.626; O -3.876 -0.937 -0.224; H -4.736 -0.496 -0.297; H -3.907 -1.436 0.635; O 6.108 1.061 1.434; H 6.574 0.683 2.197; H 6.403 0.527 0.680; O -1.401 -1.650 3.120; H -1.231 -0.695 2.989; H -0.562 -1.995 3.509; O 2.126 3.368 1.088; H 1.578 3.674 1.827; H 1.501 2.910 0.482; O -3.921 -2.297 2.142; H -3.999 -3.253 2.003; H -3.044 -2.171 2.565; O 1.738 0.368 3.702; H 1.813 0.927 4.490; H 2.494 0.616 3.107"}], "run_times": ["a search by a learned potential (OrbMol-v2, with a cheap continuum), with single points by B3LYP-D4 in C-PCM water in PySCF, 4 runs (3 to 19 atoms): 18 to 195 s each on 8 vCPUs (AMD EPYC).", "relaxation of the likeliest forms by B3LYP-D4 in C-PCM water, in PySCF, 2 runs (19 atoms): 747 to 863 s each on 8 vCPUs (AMD EPYC).", "a search by a learned potential (OrbMol-v2, with a cheap continuum), with single points and forces by B3LYP-D4 in C-PCM water in PySCF (19 atoms): 160 s on 8 vCPUs (Intel Xeon).", "relaxation of the likeliest forms by B3LYP-D4 in C-PCM water, in PySCF, 2 runs (3 to 16 atoms): 17 to 115 s each on 4 vCPUs (AMD EPYC).", "vibrations by B3LYP-D4 in C-PCM water, in PySCF (3 atoms): 5 s on 4 vCPUs (AMD EPYC).", "def2-TZVPD single points in PySCF, in four functionals in SMD water, and in ωB97M-V also in C-PCM and a vacuum, 7 runs (3 to 19 atoms): 11 to 653 s each on 4 vCPUs (AMD EPYC, Intel Xeon).", "vibrations by B3LYP-D4 in C-PCM water, in PySCF, 2 runs (16 to 19 atoms): 117 to 388 s each on 16 vCPUs (AMD EPYC).", "a search of outer waters by a learned potential (OrbMol-v2, with a cheap continuum), 8 runs (52 to 68 atoms): 809 to 1,907 s each on 32 vCPUs (AMD EPYC).", "relaxation with outer waters by B3LYP-D4 in C-PCM water, in PySCF, 6 runs (52 to 55 atoms): 549 to 1,447 s each on 16 vCPUs (AMD EPYC, Intel Xeon).", "vibrations with outer waters by B3LYP-D4 in C-PCM water, in PySCF, 20 runs (52 to 65 atoms): 1,234 to 3,962 s each on 32 vCPUs (AMD EPYC, Intel Xeon).", "def2-TZVPD single points in PySCF, in three functionals in SMD water, 6 runs (52 to 55 atoms): 971 to 2,246 s each on 16 vCPUs (AMD EPYC, Intel Xeon).", "a search by a learned potential (OrbMol-v2, with a cheap continuum), with single points and forces by B3LYP-D4 in C-PCM water in PySCF (32 atoms): 1,075 s on 16 vCPUs (AMD EPYC).", "relaxation of the likeliest forms by B3LYP-D4 in C-PCM water, in PySCF (32 atoms): 2,541 s on 16 vCPUs (Intel Xeon).", "def2-TZVPD single points in PySCF, in four functionals in SMD water, and in ωB97M-V also in C-PCM and a vacuum, 4 runs (29 to 32 atoms): 1,260 to 1,667 s each on 8 vCPUs (AMD EPYC, Intel Xeon).", "vibrations by B3LYP-D4 in C-PCM water, in PySCF, 2 runs (29 to 32 atoms): 1,006 to 1,026 s each on 32 vCPUs (Intel Xeon).", "relaxation with outer waters by B3LYP-D4 in C-PCM water, in PySCF, 2 runs (65 to 68 atoms): 1,747 to 2,140 s each on 32 vCPUs (AMD EPYC).", "def2-TZVPD single points in PySCF, in three functionals in SMD water, 2 runs (65 to 68 atoms): 1,662 to 1,812 s each on 32 vCPUs (AMD EPYC, Intel Xeon)."]}